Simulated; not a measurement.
{"formula": "Sr2LaOsO6", "space_group": "P2_1/c", "property": "orbital make-up of the electronic states", "method": {"name": "r²SCAN, with Löwdin's projections of the states", "program": "our DFT code", "known_error": "In our tests on 61 crystals, our DFT code and VASP agreed within 0.05 eV on a centre and 1 point on a share nine times in ten, but another choice of orbitals often changes a share by 10 to 60% of itself, and typically moves a centre by 0.1 eV, or by 0.3 for an early metal's d and 0.7 for a metal's p."}, "notes": ["Our DFT code projects the states on free atoms' orbitals, made orthogonal by Löwdin's method, and our own script averages over energy, so counts and shares are approximate.", "A shell's centre is the mean energy of the middle 80% of its filled states, over all its element's atoms, and its marks are the means around their 10% and 90% points. Its count includes its share of the bonds, so a formally empty shell has one too.", "What a shell has below the lowest energy that is counted, as in the 2s bands of N, O and F, is left out, so its count can be short.", "Energies are from the valence-band top, and states are counted down to −12 eV. A shell may have gaps between its marks, so its centre is a mean and needn't be a level. Weight in a distant band can pull a mark far out, and the centre too.", "The shares of the highest filled and the lowest empty state are means over any states that are degenerate with them. Those within 0.3 eV can differ, since a flatter band nearby can outweigh that state.", "The rest of the states lies in shells that aren't named, such as most elements' outer s, or in no orbital, as between the atoms. Most metals' empty p shells aren't projected on, so their neighbours' counts and shares take in part of that weight.", "The empty d shell of Sr is projected on for the shares, and not for the counts.", "The d shells of Sr and La are wide enough to take in part of the neighbours' states, so their weight in the filled states can be too high.", "The f shell of La is empty in the free atom, so its count is mixed in from other states, and its weight in the filled states depends much on the projection.", "These states are calculated without spin–orbit coupling, which would split Os 5d.", "The remaining notes are on the crystal's structure and ground state.", "With spin–orbit coupling a gap in r²SCAN is usually too narrow, so it needn't be nearer the real one than the gap without.", "The magnetic orders were compared without spin–orbit coupling, which is strong on Os, and can change which is lowest.", "r²SCAN can choose the wrong magnetic order, or give one to a crystal that really has none."], "caution": "The crystal's structure or ground state is in some doubt; see the notes after the results.", "structure": {"cell": {"a": 5.87, "b": 6.017, "c": 10.167, "beta": 124.53}, "sites": [["Sr", "4e", 0.2638, 0.0467, 0.75], ["La", "2a", 0, 0, 0], ["Os", "2d", 0.5, 0, 0.5], ["O", "4e", 0.1819, 0.0343, 0.2757], ["O", "4e", 0.2773, 0.6857, 0.0467], ["O", "4e", 0.375, 0.2309, 0.0543]], "relaxed_in": "r²SCAN", "starting_structure": "a calculated one from the Open Quantum Materials Database"}, "values": {"filled_shells": {"La 5d": {"electrons_per_atom": 1.3, "centre_eV": -3.73, "lower_mark_eV": -6.0, "upper_mark_eV": -1.6}, "La 4f": {"electrons_per_atom": 0.3, "centre_eV": -2.7, "lower_mark_eV": -5.0, "upper_mark_eV": -0.9}, "Os 5d": {"electrons_per_atom": 5.2, "centre_eV": -4.28, "lower_mark_eV": -6.1, "upper_mark_eV": -0.2}, "O 2p": {"electrons_per_atom": 5.0, "centre_eV": -3.24, "lower_mark_eV": -5.6, "upper_mark_eV": -1.7}}, "shares_within_0.3_eV_of_the_valence_band_top_percent": {"Os 5d": 47, "O 2p": 44, "Sr 4d": 3, "La 5d": 2, "La 4f": 1, "the rest": 3}, "shares_within_0.3_eV_of_the_conduction_band_bottom_percent": {"Os 5d": 65, "O 2p": 18, "La 5d": 11, "Sr 4d": 3, "La 4f": 1, "the rest": 2}, "shares_of_the_highest_filled_state_percent": {"O 2p": 48, "Os 5d": 47, "Sr 4d": 3, "La 5d": 1, "the rest": 2}, "shares_of_the_lowest_empty_state_percent": {"Os 5d": 67, "La 5d": 15, "O 2p": 13, "Sr 4d": 4, "the rest": 2}}, "ground_state": {"method": "r²SCAN", "program": "our DFT code", "energy_above_hull_meV_per_atom": 6, "magnetic_order": "antiferromagnetic"}, "notes_on_the_results": {"notes": ["The remaining notes are on the crystal's structure and ground state.", "Without a U, the gap in r²SCAN of a compound with moments on an open d shell can be several times too narrow."]}, "run_times": {"this_property": ["Our DFT code, r²SCAN single point with density of states, 2 runs (20 atoms, 60 k-points, 630-point k-mesh for the density of states, spin-polarised): 78 s to 2.7 min each on 16 vCPUs.", "Of these, the runs added for the analysis of the shells (methods run: r²SCAN) used 43 vCPU-minutes.", "Of these, the runs added for the analysis of the band edges (methods run: r²SCAN) used 21 vCPU-minutes.", "A calculation may also rest on runs that weren't added for it."]}}